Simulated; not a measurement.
{"material": "Ag(111) on Ti-ended Ti₅Si₃(10−11) (Mn₅Si₃ structure)", "family": "metal films on silicides and a germanide", "design": {"metal": "Ag(111)", "substrate": "Ti5Si3(10-11):Ti"}, "interface": "Ag(111) on Ti-ended Ti₅Si₃(10−11) (Mn₅Si₃ structure)", "metal_structure": "fcc", "model": "A clean film on a clean face, at 0 K. It is strained to a common cell with at least six of its atoms to a layer, and never to a smaller one or a multiple of that, even where the two lattices match, so it usually meets the face at many different sites. The work of adhesion is the work to part them, or twice the metal's surface energy if that is less. The contact angle follows from it by the Young–Dupré equation.", "method": "r²SCAN+rVV10 with PAW at 450 eV, in the DFT code. The learned potential PET-MAD searched for the face's reconstruction and the film's placing, and DFT relaxed the lowest that it found, with the ceramic's lower half held and the film's outer layers rigid. There is no dipole correction. Each material's crystal and surface energy, and an insulator's band edges, were calculated once beforehand, and aren't among this design's timed runs.", "check_against_measurements": {"summary": "No measurement of wetting was found for these crystals, so the values are unchecked. On insulating oxides and halides, the same method's changes were 0.73 J/m² off, against 0.84 for predicting none.", "properties": {}}, "warnings": ["This face's ending names its highest atoms, or an ionic crystal's highest cation, which needn't make up its whole outer plane."], "work_of_adhesion_J_per_m2": 2.34, "work_to_part_J_per_m2": 2.34, "work_to_part_before_sides_relax_J_per_m2": 2.75, "work_to_part_by_PET_MAD_J_per_m2": 2.0, "contact_angle_degrees": 27, "metal_surface_energy_J_per_m2": 1.24, "ceramic_surface_energy_mean_of_both_faces_J_per_m2": 2.6, "first_layer_above_highest_ceramic_atom_angstrom": 1.86, "first_layer_to_nearest_ceramic_atom": {"Ag–Ti": {"least_angstrom": 2.56, "mean_angstrom": 2.8}, "Ag–Si": {"least_angstrom": 2.58, "mean_angstrom": 3.26}}, "in_the_top_angstrom_of_a_cell_of_the_bare_face": "5 Ti and 2 Si", "area_angstrom2": 122.1, "film_principal_strains": [0.0294, -0.0301], "angle_as_laid_between_film_shortest_in_plane_bond_and_face_shortest_repeat_degrees": 20.2, "k_mesh": [4, 2, 1], "crystals": ["Ti₅Si₃ is indexed in P63/mcm, with a = 7.432 Å, c = 5.100 Å, as DFT relaxed it. It started from the Crystallography Open Database's entry 1541130, which PET-MAD relaxed first."], "structure_relaxed_by_PET_MAD": {"cell_angstrom": [[3.064, -6.771, 0.0], [14.963, 6.771, 0.0], [0.0, 0.0, 31.253]], "elements": ["Ti", "Ti", "Ti", "Ti", "Si", "Si", "Ti", "Ti", "Ti", "Ti", "Si", "Si", "Ti", "Ti", "Si", "Si", "Ti", "Ti", "Ti", "Ti", "Si", "Si", "Ti", "Ti", "Ti", "Ti", "Si", "Si", "Ti", "Ti", "Si", "Si", "Ti", "Ti", "Ti", "Ti", "Si", "Si", "Ti", "Ti", "Ti", "Ti", "Si", "Si", "Ti", "Ti", "Si", "Si", "Ti", "Ti", "Ti", "Ti", "Si", "Si", "Ti", "Ti", "Ti", "Ti", "Si", "Si", "Ti", "Ti", "Si", "Si", "Ti", "Ti", "Ti", "Ti", "Si", "Si", "Ti", "Ti", "Ti", "Ti", "Si", "Si", "Ti", "Ti", "Si", "Si", "Ti", "Ti", "Ti", "Ti", "Si", "Si", "Ti", "Ti", "Ti", "Ti", "Si", "Si", "Ti", "Ti", "Si", "Si", "Ag", "Ag", "Ag", "Ag", "Ag", "Ag", "Ag", "Ag", "Ag", "Ag", "Ag", "Ag", "Ag", "Ag", "Ag", "Ag", "Ag", "Ag", "Ag", "Ag", "Ag", "Ag", "Ag", "Ag", "Ag", "Ag", "Ag", "Ag", "Ag", "Ag", "Ag", "Ag", "Ag", "Ag", "Ag", "Ag", "Ag", "Ag", "Ag", "Ag", "Ag", "Ag", "Ag", "Ag", "Ag", "Ag", "Ag", "Ag", "Ag", "Ag", "Ag", "Ag", "Ag", "Ag", "Ag", "Ag", "Ag", "Ag", "Ag", "Ag", "Ag", "Ag", "Ag", "Ag", "Ag", "Ag", "Ag", "Ag"], "positions_angstrom": [[11.472, 4.232, 16.554], [5.376, -2.691, 16.615], [16.217, 4.026, 16.353], [10.172, -2.789, 16.324], [14.19, -0.076, 16.206], [5.23, -0.152, 16.271], [16.81, -0.537, 16.315], [7.882, -0.578, 16.294], [9.305, 2.167, 15.87], [3.337, -4.682, 15.841], [10.364, -0.273, 15.826], [1.329, -0.275, 15.871], [12.292, 1.576, 15.767], [6.346, -5.267, 15.642], [13.732, 3.726, 15.452], [7.714, -3.08, 15.411], [12.343, -1.555, 14.812], [3.33, -1.551, 14.828], [15.329, 1.826, 14.747], [6.288, 1.783, 14.803], [10.889, 3.307, 14.234], [4.929, -3.489, 14.224], [12.307, 5.551, 14.186], [6.351, -1.228, 14.197], [15.293, 4.868, 13.81], [9.331, -1.892, 13.832], [17.305, 0.506, 13.904], [8.298, 0.529, 13.921], [10.872, 0.838, 13.535], [1.842, 0.81, 13.513], [13.428, 0.424, 13.472], [4.41, 0.4, 13.446], [8.537, 2.87, 12.904], [2.595, -3.915, 12.883], [13.094, 2.873, 12.848], [7.147, -3.916, 12.842], [11.292, -1.433, 12.266], [2.29, -1.443, 12.263], [13.878, -1.847, 12.166], [4.873, -1.86, 12.167], [15.361, 0.843, 11.846], [6.356, 0.838, 11.853], [13.396, 5.19, 11.827], [7.451, -1.583, 11.836], [9.368, 0.175, 11.521], [0.357, 0.166, 11.513], [10.754, 2.399, 11.436], [4.805, -4.377, 11.429], [15.363, 3.892, 10.842], [9.413, -2.878, 10.842], [12.389, 0.508, 10.842], [3.375, 0.508, 10.842], [16.982, 1.991, 10.234], [7.968, 1.991, 10.234], [12.412, -2.539, 10.189], [3.399, -2.539, 10.189], [12.416, 3.558, 9.853], [6.466, -3.212, 9.853], [14.334, -0.794, 9.799], [5.32, -0.794, 9.799], [13.876, 6.239, 9.484], [7.926, -0.532, 9.484], [10.522, -0.913, 9.426], [1.508, -0.913, 9.426], [14.673, 1.546, 8.8], [5.66, 1.546, 8.8], [10.206, 1.57, 8.846], [4.256, -5.201, 8.846], [14.302, 3.977, 8.15], [8.352, -2.794, 8.15], [10.954, -3.182, 8.166], [1.94, -3.182, 8.166], [12.413, -0.475, 7.784], [3.4, -0.475, 7.784], [10.524, 3.932, 7.892], [4.575, -2.839, 7.892], [15.479, -1.081, 7.456], [6.465, -1.081, 7.456], [16.929, 1.095, 7.441], [7.916, 1.095, 7.441], [12.43, 2.54, 6.953], [6.48, -4.231, 6.953], [9.557, -0.859, 6.923], [0.543, -0.859, 6.923], [14.038, 0.689, 6.247], [5.025, 0.689, 6.247], [15.476, 2.793, 6.05], [6.462, 2.793, 6.05], [9.657, 2.32, 6.084], [3.708, -4.45, 6.084], [11.524, -2.214, 5.814], [2.51, -2.214, 5.814], [10.97, 4.899, 5.5], [5.021, -1.872, 5.5], [13.635, 4.437, 5.65], [7.685, -2.334, 5.65], [13.774, -3.601, 18.797], [15.154, -8.23, 17.895], [12.987, -6.264, 18.366], [16.83, -2.74, 18.37], [17.906, -7.513, 18.729], [15.827, -5.477, 18.61], [19.404, -1.434, 18.695], [17.55, 0.504, 18.764], [18.516, -4.942, 17.696], [22.158, -0.746, 18.553], [20.25, 1.42, 18.31], [21.223, -3.485, 18.464], [24.919, -0.049, 18.753], [23.192, 2.117, 17.738], [24.405, -2.85, 18.98], [25.969, 2.569, 18.54], [27.062, -2.095, 18.735], [14.182, -5.078, 21.066], [12.173, -3.016, 21.005], [13.362, -7.776, 20.96], [16.99, -4.218, 20.908], [15.028, -2.276, 21.034], [16.142, -7.053, 20.958], [19.731, -3.379, 20.912], [17.769, -1.398, 20.99], [18.924, -6.154, 21.03], [22.546, -2.56, 20.995], [20.628, -0.554, 21.021], [21.779, -5.301, 21.047], [25.503, -1.725, 21.157], [23.433, 0.192, 21.065], [21.506, 2.15, 21.024], [26.351, 0.997, 20.97], [24.306, 2.917, 20.931], [14.48, -6.634, 23.4], [12.519, -4.642, 23.4], [10.557, -2.651, 23.4], [17.301, -5.837, 23.4], [15.34, -3.846, 23.4], [13.378, -1.854, 23.4], [20.122, -5.041, 23.4], [18.16, -3.049, 23.4], [16.199, -1.058, 23.4], [22.943, -4.244, 23.4], [20.981, -2.253, 23.4], [19.02, -0.261, 23.4], [25.764, -3.448, 23.4], [23.802, -1.456, 23.4], [21.84, 0.535, 23.4], [26.623, -0.66, 23.4], [24.661, 1.332, 23.4], [13.745, -3.448, 25.753], [14.848, -8.227, 25.753], [12.886, -6.236, 25.753], [16.566, -2.651, 25.753], [17.668, -7.431, 25.753], [15.707, -5.439, 25.753], [19.387, -1.855, 25.753], [17.426, 0.137, 25.753], [18.528, -4.643, 25.753], [22.208, -1.058, 25.753], [20.246, 0.933, 25.753], [21.349, -3.846, 25.753], [25.029, -0.261, 25.753], [23.067, 1.73, 25.753], [24.169, -3.049, 25.753], [25.888, 2.527, 25.753], [26.99, -2.253, 25.753]]}, "structure_relaxed_by_DFT": {"cell_angstrom": [[3.064, -6.771, 0.0], [14.963, 6.771, 0.0], [0.0, 0.0, 31.253]], "elements": ["Ti", "Ti", "Ti", "Ti", "Si", "Si", "Ti", "Ti", "Ti", "Ti", "Si", "Si", "Ti", "Ti", "Si", "Si", "Ti", "Ti", "Ti", "Ti", "Si", "Si", "Ti", "Ti", "Ti", "Ti", "Si", "Si", "Ti", "Ti", "Si", "Si", "Ti", "Ti", "Ti", "Ti", "Si", "Si", "Ti", "Ti", "Ti", "Ti", "Si", "Si", "Ti", "Ti", "Si", "Si", "Ti", "Ti", "Ti", "Ti", "Si", "Si", "Ti", "Ti", "Ti", "Ti", "Si", "Si", "Ti", "Ti", "Si", "Si", "Ti", "Ti", "Ti", "Ti", "Si", "Si", "Ti", "Ti", "Ti", "Ti", "Si", "Si", "Ti", "Ti", "Si", "Si", "Ti", "Ti", "Ti", "Ti", "Si", "Si", "Ti", "Ti", "Ti", "Ti", "Si", "Si", "Ti", "Ti", "Si", "Si", "Ag", "Ag", "Ag", "Ag", "Ag", "Ag", "Ag", "Ag", "Ag", "Ag", "Ag", "Ag", "Ag", "Ag", "Ag", "Ag", "Ag", "Ag", "Ag", "Ag", "Ag", "Ag", "Ag", "Ag", "Ag", "Ag", "Ag", "Ag", "Ag", "Ag", "Ag", "Ag", "Ag", "Ag", "Ag", "Ag", "Ag", "Ag", "Ag", "Ag", "Ag", "Ag", "Ag", "Ag", "Ag", "Ag", "Ag", "Ag", "Ag", "Ag", "Ag", "Ag", "Ag", "Ag", "Ag", "Ag", "Ag", "Ag", "Ag", "Ag", "Ag", "Ag", "Ag", "Ag", "Ag", "Ag", "Ag", "Ag"], "positions_angstrom": [[11.486, 4.192, 16.537], [5.358, -2.703, 16.57], [16.202, 4.01, 16.338], [10.163, -2.804, 16.307], [14.166, -0.095, 16.182], [5.2, -0.144, 16.245], [16.8, -0.527, 16.289], [7.848, -0.564, 16.283], [9.292, 2.13, 15.871], [3.312, -4.712, 15.829], [10.331, -0.292, 15.817], [1.306, -0.285, 15.873], [12.275, 1.56, 15.75], [6.323, -5.267, 15.642], [13.72, 3.708, 15.45], [7.708, -3.088, 15.424], [12.309, -1.558, 14.79], [3.306, -1.564, 14.826], [15.299, 1.83, 14.693], [6.274, 1.775, 14.767], [10.848, 3.302, 14.224], [4.89, -3.496, 14.204], [12.294, 5.538, 14.171], [6.34, -1.236, 14.197], [15.264, 4.857, 13.785], [9.312, -1.9, 13.806], [17.286, 0.506, 13.886], [8.296, 0.525, 13.923], [10.863, 0.827, 13.525], [1.828, 0.8, 13.51], [13.413, 0.415, 13.467], [4.391, 0.394, 13.449], [8.524, 2.863, 12.881], [2.577, -3.92, 12.856], [13.066, 2.869, 12.849], [7.126, -3.919, 12.843], [11.283, -1.437, 12.263], [2.282, -1.445, 12.265], [13.867, -1.856, 12.163], [4.862, -1.861, 12.165], [15.367, 0.835, 11.854], [6.36, 0.834, 11.871], [13.389, 5.177, 11.821], [7.442, -1.594, 11.832], [9.356, 0.17, 11.518], [0.345, 0.161, 11.507], [10.758, 2.394, 11.438], [4.811, -4.381, 11.434], [15.363, 3.892, 10.842], [9.413, -2.878, 10.842], [12.389, 0.508, 10.842], [3.375, 0.508, 10.842], [16.982, 1.991, 10.234], [7.968, 1.991, 10.234], [12.412, -2.539, 10.189], [3.399, -2.539, 10.189], [12.416, 3.558, 9.853], [6.466, -3.212, 9.853], [14.334, -0.794, 9.799], [5.32, -0.794, 9.799], [13.876, 6.239, 9.484], [7.926, -0.532, 9.484], [10.522, -0.913, 9.426], [1.508, -0.913, 9.426], [14.673, 1.546, 8.8], [5.66, 1.546, 8.8], [10.206, 1.57, 8.846], [4.256, -5.201, 8.846], [14.302, 3.977, 8.15], [8.352, -2.794, 8.15], [10.954, -3.182, 8.166], [1.94, -3.182, 8.166], [12.413, -0.475, 7.784], [3.4, -0.475, 7.784], [10.524, 3.932, 7.892], [4.575, -2.839, 7.892], [15.479, -1.081, 7.456], [6.465, -1.081, 7.456], [16.929, 1.095, 7.441], [7.916, 1.095, 7.441], [12.43, 2.54, 6.953], [6.48, -4.231, 6.953], [9.557, -0.859, 6.923], [0.543, -0.859, 6.923], [14.038, 0.689, 6.247], [5.025, 0.689, 6.247], [15.476, 2.793, 6.05], [6.462, 2.793, 6.05], [9.657, 2.32, 6.084], [3.708, -4.45, 6.084], [11.524, -2.214, 5.814], [2.51, -2.214, 5.814], [10.97, 4.899, 5.5], [5.021, -1.872, 5.5], [13.635, 4.437, 5.65], [7.685, -2.334, 5.65], [13.74, -3.613, 18.748], [15.156, -8.239, 17.846], [12.991, -6.264, 18.29], [16.872, -2.684, 18.389], [17.896, -7.511, 18.677], [15.811, -5.447, 18.583], [19.401, -1.307, 18.615], [17.508, 0.608, 18.714], [18.442, -4.949, 17.613], [22.173, -0.687, 18.532], [20.245, 1.478, 18.324], [21.208, -3.405, 18.386], [24.924, -0.012, 18.723], [23.202, 2.117, 17.689], [24.434, -2.808, 18.9], [25.965, 2.579, 18.509], [27.066, -2.076, 18.693], [14.187, -5.08, 20.988], [12.169, -3.016, 20.943], [13.368, -7.771, 20.891], [16.994, -4.214, 20.859], [15.024, -2.282, 20.951], [16.138, -7.061, 20.889], [19.731, -3.377, 20.817], [17.776, -1.382, 20.901], [18.908, -6.16, 20.965], [22.552, -2.574, 20.908], [20.637, -0.563, 20.96], [21.785, -5.31, 20.978], [25.505, -1.727, 21.082], [23.436, 0.186, 21.008], [21.509, 2.148, 20.923], [26.366, 0.998, 20.907], [24.302, 2.913, 20.864], [14.484, -6.645, 23.285], [12.523, -4.653, 23.285], [10.561, -2.662, 23.285], [17.305, -5.848, 23.285], [15.344, -3.857, 23.285], [13.382, -1.865, 23.285], [20.126, -5.052, 23.285], [18.164, -3.06, 23.285], [16.203, -1.069, 23.285], [22.947, -4.255, 23.285], [20.985, -2.264, 23.285], [19.024, -0.272, 23.285], [25.768, -3.459, 23.285], [23.806, -1.467, 23.285], [21.844, 0.524, 23.285], [26.627, -0.671, 23.285], [24.665, 1.321, 23.285], [13.749, -3.459, 25.638], [14.852, -8.238, 25.638], [12.89, -6.247, 25.638], [16.57, -2.662, 25.638], [17.672, -7.442, 25.638], [15.711, -5.45, 25.638], [19.391, -1.866, 25.638], [17.429, 0.126, 25.638], [18.532, -4.654, 25.638], [22.212, -1.069, 25.638], [20.25, 0.922, 25.638], [21.352, -3.857, 25.638], [25.033, -0.272, 25.638], [23.071, 1.719, 25.638], [24.173, -3.06, 25.638], [25.892, 2.516, 25.638], [26.994, -2.264, 25.638]]}, "run_times": ["search of a film's placings with PET-MAD (164 atoms): 124 s on 16 vCPUs (AMD EPYC).", "r²SCAN+rVV10 relaxation of a slab, 5 runs (68 to 164 atoms): 169 to 1,016 s each on 16 vCPUs (AMD EPYC)."]}